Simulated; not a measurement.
{"formula": "MgPt4CuGa2", "space_group": "R-3m", "property": "plasma frequency and Fermi velocity", "method": {"name": "r²SCAN", "program": "The DFT code and BoltzTraP2 26.3.1", "known_error": "In our tests on 28 metals, its plasma frequencies missed the measured ones by 13% in the median and were mostly too high, most of all in the magnets Fe and FeSn, at 1.7 and 2.6 times the measured."}, "notes": ["BoltzTraP2 interpolated the bands from 512 irreducible k-points. The sums over the Fermi surface are at 300 K, without spin–orbit coupling. The plasma frequency is Drude's, unscreened. All electrons are taken to have one mean free path λ, which isn't calculated. Correlations that make electrons heavier are left out."], "structure": {"cell": {"a": 4.338, "c": 21.263}, "sites": [["Mg", "3a", 0, 0, 0], ["Pt", "6c", 0, 0, 0.1263], ["Pt", "6c", 0, 0, 0.377], ["Cu", "3b", 0, 0, 0.5], ["Ga", "6c", 0, 0, 0.2496]], "relaxed_in": "r²SCAN", "starting_structure": "a calculated one from the Alexandria database"}, "values": {"plasma_frequency_eV": 6.42, "rms_fermi_velocity_1e5_m_per_s": 7.23, "resistivity_times_mean_free_path_1e-16_ohm_m2": 8.98, "lowest_plasma_frequency_eV": 5.9, "highest_plasma_frequency_eV": 6.66, "resistivity_times_mean_free_path_along_best_axis_1e-16_ohm_m2": 8.44, "resistivity_times_mean_free_path_along_worst_axis_1e-16_ohm_m2": 10.3}, "ground_state": {"method": "r²SCAN", "program": "dft", "energy_above_hull_meV_per_atom": 70, "magnetic_order": "none"}, "notes_on_the_results": {"notes": ["The plasma frequency is 6.66 eV in the ab plane and 5.90 along c, with a root mean square of 6.42. On their own k-mesh, these sums have 0.43 states per eV and atom at the Fermi level.", "The resistivity times λ is 8.44 × 10⁻¹⁶ Ω m² in the ab plane and 10.3 along c, with a harmonic mean of 8.98."]}, "run_times": {"this_property": ["r²SCAN single point with band energies (8 atoms, 500 k-points, bands at 88 k-points): 17 s on 4 vCPUs (AMD EPYC).", "r²SCAN single point with band energies, 4 runs (8 atoms, 500 k-points): from 9 s (bands at 213 k-points) to 13 s (bands at 320 k-points) on 16 vCPUs (AMD EPYC), summing to 42 s.", "BoltzTraP2, band interpolation and Boltzmann transport, 3 runs (8 atoms, 5 bands): from 13 s (88 irreducible k-points) to 14 s (512 irreducible k-points) on 4 vCPUs (AMD EPYC), summing to 41 s.", "Together these used 15 vCPU-minutes."]}}